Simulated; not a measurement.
{"formula": "C16H10CdN6S2", "space_group": "P-1", "property": "relaxed structure and formation energy", "method": {"name": "r²SCAN+rVV10", "program": "dft", "known_error": "On molecular and organic crystals with hydrogen in our tests, none with a Hubbard U, it put 14 formation energies 0.1 eV per atom below their measured enthalpies, and made volumes 5% too small, on average. Its competing phases and elements may have used one too. Put on one zero, their energies agreed within 0.13 meV per atom in nine of ten, but about one magnetic run in fifty ended in another state."}, "notes": ["The hull is built from a list of measured and predicted phases of these elements, in the same method. Most of those were relaxed by a learned potential and then loosely by DFT, which in a few left the potential's cell as it was.", "The formation energy leaves out zero-point energy, which matters with so much hydrogen.", "An organic compound can lie far above the hull and still keep, since its bonds change only over high barriers.", "The groups are judged by their atoms' distances, and leave out bonds to metals.", "A label such as C1 counts that element's sites, in the structure's order.", "The formation energy is relative to hcp Cd, graphite, N₂ molecules, H₂ molecules and orthorhombic S₈.", "Our list of phases has no other structure of this formula, so none was compared.", "The gap in r²SCAN+rVV10 is typically 20 to 30% too narrow, by our tests."], "values": {"formation_energy_eV_per_atom": 0.085, "energy_above_hull_meV_per_atom": 286, "cohesive_energy_eV_per_atom": 5.14, "band_gap_eV": 2.45, "gap_is_direct": false, "least_direct_gap_eV": 2.48, "density_g_per_cm3": 2.0, "volume_Å3_per_atom": 10.99, "magnetic_order": "none", "covalent_groups_of_non_metals_per_formula_unit": {"C14H10N4": 1, "CNS": 2}, "dimensions_of_bonding": 2, "is_polar": false, "nearest_neighbours_Å": {"C–H": 1.08, "C–N": 1.17, "N–N": 1.33, "C–C": 1.38, "C–S": 1.64, "Cd–N": 2.29}, "neighbours": {"Cd": "4 N (2 at 2.29 and 2 at 2.38 Å) and 2 S at 2.79 Å [CdN₄S₂ octahedron]", "C1, C6 and C8": "1 H at 1.08 Å and 2 C at 1.38 to 1.40 Å (C–C–C 118 to 121°)", "C2 and C5": "3 C at 1.39 to 1.47 Å", "C3 and C4": "1 H at 1.08 to 1.09 Å, 1 N at 1.33 Å and 1 C at 1.39 to 1.40 Å (N–C–C 123 to 124°)", "C7": "1 N at 1.17 Å and 1 S at 1.64 Å (N–C–S 179°)", "N1": "1 C at 1.33 Å, 1 N at 1.33 Å (C–N–N 121°) and 1 Cd at 2.38 Å", "N2": "1 N at 1.33 Å and 1 C at 1.33 Å (N–N–C 118°)", "N3": "1 C at 1.17 Å and 1 Cd at 2.29 Å (C–N–Cd 154°)", "H1, H2, H3, H4 and H5": "1 C at 1.08 to 1.09 Å", "S": "1 C at 1.64 Å and 1 Cd at 2.79 Å (C–S–Cd 98°)"}, "lowest_mixture_of_other_formulas": [{"formula": "C", "share_of_atoms": 0.391}, {"formula": "C3H6N6", "space_group": "P2_1/c", "share_of_atoms": 0.333, "formation_energy_eV_per_atom": -0.23}, {"formula": "(NH4)2S", "space_group": "Fm-3m", "share_of_atoms": 0.183, "formation_energy_eV_per_atom": -0.377, "structure_is_from": "OQMD"}, {"formula": "CdS", "space_group": "P6_3mc", "share_of_atoms": 0.057, "formation_energy_eV_per_atom": -0.786, "structure_is_from": "the Materials Project"}, {"formula": "(NH4)2S5", "space_group": "P2_1/c", "share_of_atoms": 0.036, "formation_energy_eV_per_atom": -0.3, "structure_is_from": "the Materials Project"}], "energy_above_that_mixture_meV_per_atom": 286}, "measured": ["Measured at 213 K: a = 5.902 Å, b = 7.662 Å, c = 9.243 Å, α = 88.98°, β = 75.43° and γ = 87.05° (Degtyarenko and Domasevitch, Acta Crystallographica C, 2013; COD 2018841). The relaxed volume is 4.8% smaller. In the measured cell, the relaxed fractional coordinates put every atom but H within 0.11 Å of its measured place, and every H within 0.20 Å. A measured place of H is often rough, above all where it was found with X-rays, which hardly see H and put it too near the atom that it is bonded to.", "Measured: volume 11.54 Å³/atom (213 K, diffraction)."], "structure": {"cell": {"a": 5.862, "b": 7.408, "c": 9.184, "alpha": 89.78, "beta": 74.81, "gamma": 87.78}, "sites": [["Cd", "1a", 0, 0, 0], ["C", "2i", 0.0772, 0.2332, 0.4661], ["C", "2i", 0.1335, 0.7229, 0.4276], ["C", "2i", 0.1524, 0.7933, 0.2829], ["C", "2i", 0.2472, 0.1276, 0.5106], ["C", "2i", 0.3229, 0.6111, 0.4637], ["C", "2i", 0.3277, 0.5859, 0.6142], ["C", "2i", 0.4643, 0.2173, 0.0698], ["C", "2i", 0.4988, 0.5236, 0.3501], ["N", "2i", 0.0191, 0.1079, 0.7525], ["N", "2i", 0.2213, 0.0675, 0.6504], ["N", "2i", 0.3578, 0.8489, 0.9162], ["H", "2i", 0.1123, 0.2793, 0.3506], ["H", "2i", 0.1994, 0.656, 0.7048], ["H", "2i", 0.3112, 0.7723, 0.192], ["H", "2i", 0.4137, 0.0892, 0.4302], ["H", "2i", 0.4986, 0.5368, 0.2327], ["S", "2i", 0.2192, 0.3138, 0.049]], "relaxed_in": "r²SCAN+rVV10", "before_relaxation": {"source": "a measured one from the Crystallography Open Database", "space_group": "P-1", "cell": {"a": 5.902, "b": 7.662, "c": 9.243, "alpha": 88.98, "beta": 75.43, "gamma": 87.05}, "sites": [["Cd", "1a", 0, 0, 0], ["C", "2i", 0.0738, 0.2344, 0.4681], ["C", "2i", 0.1333, 0.7225, 0.4272], ["C", "2i", 0.1508, 0.7924, 0.2836], ["C", "2i", 0.2431, 0.1293, 0.5134], ["C", "2i", 0.3232, 0.6096, 0.4636], ["C", "2i", 0.3307, 0.5839, 0.6129], ["C", "2i", 0.4636, 0.2105, 0.0681], ["C", "2i", 0.4953, 0.5248, 0.3512], ["N", "2i", 0.0184, 0.1084, 0.7535], ["N", "2i", 0.2199, 0.0677, 0.6514], ["N", "2i", 0.3573, 0.8507, 0.922], ["H", "2i", 0.0996, 0.2751, 0.3691], ["H", "2i", 0.2171, 0.6409, 0.6895], ["H", "2i", 0.2896, 0.7678, 0.2094], ["H", "2i", 0.3831, 0.0999, 0.4416], ["H", "2i", 0.4933, 0.5416, 0.2505], ["S", "2i", 0.2116, 0.3011, 0.0508]]}}, "notes_on_the_results": {"notes": ["DFT reaches this structure both by itself and after a learned potential has taken the relaxation's first steps. No distortion of lower symmetry was looked for, except any that an order of spins or orbitals brings, so the crystal may be unstable against one.", "The strongest bonds, judged by their lengths, form layers, and the shortest contact between those is H–H at 2.23 Å. Between atoms other than H it is C–C at 3.23 Å.", "No moments survive from a start with parallel spins.", "The band gap is indirect, from a point near k = (0.25, −0.36, 0.27) to the zone-boundary point k = (0.5, 0, 0.5). The least direct gap lies at the zone-boundary point k = (0.5, 0, 0.5). Here k is in the reciprocal axes of the conventional cell."]}, "run_times": {"relaxation_and_ground_state": ["The learned potential PET-MAD, first guess at the structure, which DFT may not use (35 atoms): 18 s on 4 vCPUs (Intel Xeon).", "r²SCAN+rVV10 single point, 2 runs (35 atoms, 24 k-points, spin-polarised): 10 to 12 s each on 16 vCPUs (AMD EPYC).", "r²SCAN+rVV10 relaxation, 5 runs (35 atoms): from 9 s (32 k-points, 2 steps) to 28 s (24 k-points, 12 steps) on 16 vCPUs (AMD EPYC), summing to 86 s.", "r²SCAN+rVV10 single point with band energies, 3 runs (35 atoms, 32 k-points): from 10 s (bands at 15 k-points) to 19 s (bands at 106 k-points) on 16 vCPUs (AMD EPYC), summing to 40 s.", "Together these used 41 vCPU-minutes."]}}